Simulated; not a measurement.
{"formula": "TlInS2", "space_group": "P6_3/mmc", "property": "Seebeck coefficient against doping and temperature", "of": {"carriers": "holes"}, "method": {"name": "Boltzmann equation at a constant relaxation time, on HSE06's bands with spin–orbit coupling, as our own script fitted them to its levels and r²SCAN's", "program": "The DFT code and BoltzTraP2 26.3.1", "known_error": "In our tests on 16 doped crystals with gaps under 1 eV in r²SCAN, it missed 66 measured coefficients by 20 μV/K in the median, and nine in ten by under 70. Our checks add no k-points between the lines that a note describes, so a value can occasionally be off by several times what they show, above all where many bands cross near an edge, as in a supercell."}, "notes": ["Each mass is that of one parabolic band with as many holes and the same conductivity or Seebeck coefficient. Those are of the holes alone, and count the undoped crystal's own among them.", "The values without an axis are for grains of all orientations side by side.", "While one sign of carrier conducts, the coefficient depends on how the relaxation time changes with energy, and not on its length. The second set of values has scattering in proportion to the density of states, which in doped crystals missed measurements by more, nearly always falling short, and sometimes had the wrong sign.", "The highest power factor is sought among the dopings of 10¹⁷ to 10²¹ per cm³ that give the coefficient the carriers' own sign, and leave the Fermi level within 0.5 eV of the gap.", "Doping only moves the Fermi level in the static crystal's bands, which is crude at 10²¹ per cm³. Phonon drag and polarons are left out, and whether the crystal can be so doped or so heated isn't calculated.", "The remaining notes are on the crystal's structure and ground state.", "The measured crystal that matches it was made under high pressure, and may be only metastable at normal pressure.", "With spin–orbit coupling a gap in r²SCAN is usually too narrow, so it needn't be nearer the real one than the gap without."], "caution": "Some of these results are doubtful; see the notes after them.", "structure": {"cell": {"a": 3.862, "c": 14.964}, "sites": [["Tl", "2c", "1/3", "2/3", 0.25], ["In", "2a", 0, 0, 0], ["S", "4f", "1/3", "2/3", 0.5961]], "relaxed_in": "r²SCAN", "starting_structure": "a measured one from the Crystallography Open Database"}, "values": {"net_doping_per_cm3": [1e+18, 1e+19, 1e+20, 1e+21], "seebeck_coefficient_microvolt_per_K": {"300 K": [476, 279, 99, 22], "600 K": [551, 354, 165, 49], "900 K": [406, 401, 212, 81]}, "seebeck_coefficient_with_scattering_by_density_of_states_microvolt_per_K": {"300 K": [451, 254, null, 0], "600 K": [520, 323, 134, 0], "900 K": [243, 359, 171, 12]}, "seebeck_coefficient_by_axis_microvolt_per_K": {"a": {"300 K": [512, 314, 128, 29], "600 K": [592, 397, 204, 68], "900 K": [137, 441, 257, 111]}, "c": {"300 K": [471, 274, 93, 18], "600 K": [543, 345, 156, 39], "900 K": [512, 390, 199, 64]}}, "conductivity_over_relaxation_time_1e18_per_ohm_m_s": {"300 K": [0.072, 0.72, 6.6, 41], "600 K": [0.065, 0.64, 6.0, 41], "900 K": [0.078, 0.58, 5.6, 40]}, "conductivity_over_relaxation_time_by_axis_1e18_per_ohm_m_s": {"a": {"300 K": [0.013, 0.14, 1.6, 23], "600 K": [0.016, 0.16, 1.8, 22], "900 K": [0.033, 0.18, 1.9, 22]}, "c": {"300 K": [0.19, 1.9, 16, 79], "600 K": [0.16, 1.6, 15, 80], "900 K": [0.17, 1.4, 13, 77]}}, "undoped_seebeck_coefficient_microvolt_per_K": {"600 K": -71, "900 K": -62}, "undoped_seebeck_coefficient_with_scattering_by_density_of_states_microvolt_per_K": {"600 K": -362, "900 K": -248}, "undoped_seebeck_coefficient_by_axis_microvolt_per_K": {"a": {"600 K": -574, "900 K": -395}, "c": {"600 K": 378, "900 K": 280}}, "undoped_conductivity_over_relaxation_time_1e18_per_ohm_m_s": {"600 K": 0.0023, "900 K": 0.055}, "undoped_conductivity_over_relaxation_time_by_axis_1e18_per_ohm_m_s": {"a": {"600 K": 0.0016, "900 K": 0.041}, "c": {"600 K": 0.0036, "900 K": 0.081}}, "undoped_carriers_of_each_sign_per_cm3": {"600 K": 1.6e+16, "900 K": 4e+17}, "fermi_level_below_the_valence_band_top_eV": {"300 K": [-0.09, -0.02, 0.07, 0.39], "600 K": [-0.22, -0.1, 0.05, 0.38], "900 K": [-0.36, -0.19, 0.01, 0.35]}, "conductivity_mass_in_electron_masses": {"300 K": [0.39, 0.39, 0.43, 0.68], "600 K": [0.44, 0.44, 0.47, 0.68], "900 K": [0.48, 0.48, 0.51, 0.7]}, "seebeck_mass_in_electron_masses": {"300 K": [0.87, 0.86, 0.76, 0.74], "600 K": [0.79, 0.78, 0.76, 0.83], "900 K": [0.77, 0.77, 0.77, 0.94]}, "highest_power_factor_over_relaxation_time_1e10_W_per_m_K2_s": {"300 K": 7.6, "600 K": 17, "900 K": 27}, "doping_at_that_power_factor_per_cm3": {"300 K": 4e+19, "600 K": 1e+20, "900 K": 2e+20}, "seebeck_coefficient_at_that_power_factor_microvolt_per_K": {"300 K": 162, "600 K": 160, "900 K": 152}, "gap_of_these_bands_eV": 0.82}, "ground_state": {"method": "r²SCAN", "program": "dft", "energy_above_hull_meV_per_atom": 0, "magnetic_order": "none"}, "notes_on_the_results": {"notes": ["The bands are r²SCAN's, corrected by a fit to HSE06's own levels at 40 k-points. Near the edges the fit misses a point that is left out of it by about 1 meV, on average.", "The bands have a gap of 0.82 eV, against a gap of 0.54 eV in r²SCAN with spin–orbit coupling.", "The sums count the calculated bands' states within 1.2 eV of the band edges, with BoltzTraP2's limit on the Fermi function's argument (fd._FD_XMAX) set to 60. For the second set, our script finds the mean squared velocity at each energy in bins of 0.005 meV, on up to eight randomly shifted k-meshes.", "BoltzTraP2 interpolated the bands from 242 k-points that symmetry leaves distinct, and misses further points near the edges by about 1 meV. The crystal's lattice planes lie up to 15.0 Å apart, so each k-point near a band edge was put on a line of 12 across the zone, at right angles to those planes. As a check, the sums were repeated with lines of half as many, and with a Fourier series that is smoother from one line to the next, each time with other random shifts. That changes the given tables of Seebeck coefficients and conductivities by 5% or less, with a coefficient's size taken as at least 86 μV/K and at most 500. Any that it changes by over 5%, or doesn't give, is null, as is an axis's coefficient wherever its conductivity is. So is any mass or power factor that rests on one, or itself changes by over 10%, or whose best doping isn't settled.", "The undoped crystal's own electrons and holes change the coefficient by 10 μV/K or more up to 10¹⁸ per cm³ at 900 K, and the second set's often at heavier doping and lower temperature too. Those values hang on the gap, and on giving electrons and holes the same relaxation time.", "The undoped values hang on the gap, and the coefficient above all on the assumption that electrons and holes have the same relaxation time. At 600 K they hold only for a perfect crystal, since a real one's defects can outnumber so few carriers. At 300 K so few carriers cross the gap that they aren't given.", "The remaining notes are on the crystal's structure and ground state.", "Without spin–orbit coupling, a narrow gap in r²SCAN of a compound of Sb, Te, Hg or Tl can be too wide as well as too narrow."]}, "run_times": {"this_property": ["r²SCAN+SOC single point with band energies, 4 runs (8 atoms, 128 k-points): from 5 s (bands at 10 k-points) to 11 s (bands at 69 k-points) on 16 vCPUs (AMD EPYC), summing to 31 s.", "r²SCAN+SOC single point with band energies, 2 runs (8 atoms, 128 k-points): 28 s (bands at 5 k-points) and 30 s (bands at 7 k-points) on 4 vCPUs (Intel Xeon).", "Gaussian-process model of a hybrid's correction to the bands, 3 runs: 1 s each on 4 vCPUs (Intel Xeon), summing to 3 s.", "HSE06+SOC single point with band energies, 2 runs (8 atoms, 50 k-points, light settings): 57 s (bands at 12 k-points) and 1.8 min (bands at 18 k-points) on 16 vCPUs (AMD EPYC).", "r²SCAN+SOC single point with band energies (8 atoms, 128 k-points, bands at 149 k-points): 42 s on 16 vCPUs (Intel Xeon).", "BoltzTraP2, band interpolation and Boltzmann transport, 3 runs (8 atoms, 8 bands): from 11 s (242 irreducible k-points) to 13 s (188 irreducible k-points) on 4 vCPUs (AMD EPYC), summing to 37 s.", "Together these used 70 vCPU-minutes."]}}